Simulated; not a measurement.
{"formula": "CaPb2Cl6", "space_group": "P4_2/mnm", "property": "band gap", "method": {"name": "HSE06, without phonons or spin–orbit coupling, but for the values that name the coupling", "program": "dft", "known_error": "In our tests on 56 compounds of Tl, Pb or Bi, HSE06 without spin–orbit coupling missed the measured gap by 0.5 eV on average, and was usually too wide."}, "notes": ["The change that spin–orbit coupling makes to the gap is from HSE06 made self-consistent with it.", "If this is a halide perovskite, its gap with the coupling is far too narrow: in our tests by 0.5 eV with germanium, and in static cubic cells by 1.1 to 2.1 with tin and 1.5 with lead."], "structure": {"cell": {"a": 6.584, "c": 12.983}, "sites": [["Ca", "2a", 0, 0, 0], ["Pb", "4e", 0, 0, 0.3336], ["Cl", "4f", 0.2934, 0.2934, 0], ["Cl", "8j", 0.3078, 0.3078, 0.3407]], "relaxed_in": "r²SCAN+rVV10", "starting_structure": "a calculated one from the Alexandria database"}, "values": {"band_gap_eV": 4.64, "gap_type": "direct", "valence_top_at": "Γ", "conduction_bottom_at": "Γ", "least_direct_gap_eV": 4.64, "band_gap_with_spin_orbit_eV": 3.78, "gap_type_with_spin_orbit": "indirect", "least_direct_gap_with_spin_orbit_eV": 3.94}, "ground_state": {"method": "r²SCAN+rVV10", "program": "dft", "energy_above_hull_meV_per_atom": 62, "band_gap_eV": 4.09, "band_gap_with_spin_orbit_eV": 3.25, "magnetic_order": "none"}, "run_times": {"this_property": ["HSE06 single point with band energies, 2 runs (18 atoms, 8 k-points): 13 s (bands at 1 k-point) and 15 s (bands at 3 k-points) on 16 vCPUs.", "HSE06+SOC single point with band energies (18 atoms, 8 k-points, bands at 1 k-point): 1.7 min on 32 vCPUs (Intel Xeon).", "Together these used 63 vCPU-minutes."]}}